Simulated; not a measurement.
{"film": "amorphous In–Ga–Zn oxide (In:Ga:Zn = 3:2:1)", "defect": "one H in an oxygen vacancy", "method": "Plane-wave PAW DFT in VASP 6.6.1, with the potentials In_d, Ga_d_GW, Zn, O and H, at 450 eV, in a periodic amorphous cell of about 72 metal atoms, made self-consistent at the one k-point (¼, ¼, ¼). Each run begins with a rough one in PBEsol, which in a charged cell gives a BRMIX warning, as it starts from neutral atoms. Every run is a single point at a structure that r²SCAN relaxed in our DFT code, in a cell that a learned potential had quenched. A defect's structure is a minimum from a search about one site. It needn't be the lowest there, nor its charge the stable one. The cell has one defect for about 100 O, and a uniform background cancels any charge. Its O are matched to the perfect film's by the least movement, which also names any vacant site, and a distance from the defect is from the nearest of that site and its H. r²SCAN and LAK are meta-GGAs, and HSE06 is a screened hybrid. A quadrupole coupling, as NMR sees it, is C_Q = eQV_zz/h, where V_zz is the largest principal value in size of the electric field gradient at the nucleus, with the atoms at rest and no spin. η is that tensor's asymmetry, from 0 to 1, and near 1 the sign of C_Q means little. Q is 2.85783 for ²H, −25.58 for ¹⁷O, 772 for ¹¹⁵In, 107 for ⁷¹Ga and 122 for ⁶⁷Zn, in mb (Pyykkö, Mol. Phys. 116, 1328, 2018), the last good to 8%. The cores are frozen, so their polarisation is left out. The atoms described are any H, any hydroxyl's O, the nearest metal to any H on metal and, where electrons are trapped, the nearby metal or pair of metals whose spheres gain most s electrons in r²SCAN. Beside an H, those must also match the metals that hold the electrons in our DFT code. If that leaves no O or no metal, the most changed one is added, which is that within 4 Å whose 1s level the defect moves most, up or down. In, Ga and Zn count as bonded to O within 2.65, 2.35 and 2.5 Å, and to H within 2.45, 2.2 and 2.25, and H to O within 1.3.", "film's_making": "The film is modelled by 8 cubic, periodic and stoichiometric cells of 174 atoms, with no surface and no hydrogen of their own. A learned potential cooled each from a melt, at 10 K/ps from 1,900 to 700 K, at no pressure. r²SCAN relaxed the cells to zero pressure, though a cube keeps a shear stress of about 1 GPa, and aged them: it put a vacancy (neutral, and +2) or a proton at each O, or a hydride beside each metal atom, relaxed, undid that and relaxed again, and kept any form that was over 0.04 eV lower with no O–O or metal–metal bond. A wider search can still find lower ones. A sputtered or ALD film isn't made so, and its structure may differ.", "known_errors": "Against PySCF's r²SCAN with all electrons in 11 small molecules, the gradients at In, Ga and Zn were on average 10 to 12% too small with the usual potentials, and 2 to 4% with semicore ones, which free the next s and p shells. With either they were about 4% too small at O, and 3% too large at H. In four cells of amorphous InGaZnO₄, semicore potentials raised In's by 10%, Ga's by 9% and Zn's by 4%. No value here is corrected for that. In five defects' cells with the usual potentials, a cutoff of 600 eV or four k-points moved an element's in r²SCAN by under 1% on average. No larger cell was tried, and no second code has repeated a film.", "lab_check": "Against seven measured couplings of Zn, Ga and O in crystalline oxides and hydroxides, r²SCAN's median miss was 20%, which misses our bar of 15%, LAK's 20% and HSE06's 18%. r²SCAN's were 20 to 26% too small at three Ga, 43% at the one Zn, and up to 17% too large at three O. With semicore potentials, which we tried afterwards, its median miss was 18%. We found none at In or H, or in a film.", "series": "Quadrupole couplings: single H atoms in oxygen vacancies in amorphous In–Ga–Zn oxide (In:Ga:Zn = 3:2:1)", "cell": {"name": "cell 1, site 154", "atoms_with_no_defect": "In36 Ga24 Zn12 O102", "side_Å": 13.07, "film's_density_g/cm³": 6.15}, "charge": "−1", "hydrogen_is": "H on metal", "metals_about_the_vacant_site_in_the_perfect_film": "In3Ga", "atoms_within_4_Å_of_the_defect_or_described_below,_by_their_numbers_in_this_cell,_xyz_in_Å": "the vacant site: -0.94 1.00 0.94; H 173: 0.00 0.00 0.00; Ga 50: -1.46 2.46 1.06; In 8: 0.71 0.95 1.46; In 31: -1.26 0.06 -1.37; O 142: -2.07 1.80 -0.63; In 30: -1.80 -0.91 1.88; O 131: 0.66 0.08 -2.22; O 76: 0.25 -1.35 1.89; Ga 55: 2.08 0.69 -1.09; O 166: -2.08 -1.42 -0.16; O 132: 2.52 -0.28 0.53; Zn 60: 1.65 -2.12 0.69; O 78: 1.71 2.19 -0.07; O 83: -3.43 0.34 2.20; O 130: -0.83 4.16 0.59; O 163: -2.91 3.35 1.99; O 101: 1.19 1.13 3.44; O 165: 1.55 -2.79 -1.13; In 16: 0.92 -1.81 -3.04; In 2: -3.52 1.99 3.56; In 7: -3.82 2.61 -1.26; O 140: -1.17 -1.27 4.21; Zn 61: 0.03 2.00 4.67; O 121: -2.47 -0.17 -3.13", "about_this_form": ["A wider search in r²SCAN has since found a lower form at this site and charge.", "In r²SCAN this form's highest filled level lies over the conduction edge or within 0.3 eV of it, so in a larger cell the band may take its electrons.", "Its H is bonded as at charge +1, and metals nearby trap the two further electrons. Except in Ga-rich films with no In, such forms nearly always lie over their site's form at +1 in HSE06, even with the Fermi level at the conduction edge."], "nuclei": [{"nucleus": "²H of atom 173", "is": "an H on metal", "neighbours_(and_how_many_O_each_metal_has)": "In at 1.87 Å (4 O), In at 1.89 Å (4 O); nearest O at 2.31 and 2.34 Å", "C_Q_MHz": {"r²SCAN": 0.065, "LAK": 0.068, "HSE06": 0.067}, "η": {"r²SCAN": 0.08, "LAK": 0.09, "HSE06": 0.08}}, {"nucleus": "¹⁷O of atom 130", "is": "the most changed O within 4 Å", "neighbours_(and_how_many_O_each_metal_has)": "Ga at 1.87 Å (3 O), In at 2.06 Å (6 O), In at 2.11 Å (6 O)", "from_the_defect_Å": 3.18, "in_the_perfect_film": "Ga at 1.82 Å (4 O), In at 2.08 Å (6 O), In at 2.14 Å (6 O)", "moved_from_there_Å": 0.1, "in_the_perfect_film_in_r²SCAN": {"C_Q_MHz": 5.09, "η": 0.27}, "C_Q_MHz": {"r²SCAN": 4.62, "LAK": 4.21, "HSE06": 4.91}, "η": {"r²SCAN": 0.22, "LAK": 0.2, "HSE06": 0.25}}, {"nucleus": "¹¹⁵In of atom 31", "is": "the nearest metal to an H on metal", "neighbours": "O at 2.06, 2.07, 2.10 and 2.15 Å; H at 1.87 Å; nearest metal In at 3.32 Å", "from_the_defect_Å": 1.87, "in_the_perfect_film": "O at 2.05, 2.06, 2.08, 2.17 and 2.40 Å; nearest metal Ga at 3.06 Å", "moved_from_there_Å": 0.22, "in_the_perfect_film_in_r²SCAN": {"C_Q_MHz": 189, "η": 0.68}, "C_Q_MHz": {"r²SCAN": 113, "LAK": 111, "HSE06": 117}, "η": {"r²SCAN": 0.75, "LAK": 0.73, "HSE06": 0.74}}, {"nucleus": "⁷¹Ga of atom 50", "is": "a metal with a share of the trapped electrons", "neighbours": "O at 1.87, 1.91 and 1.93 Å; nearest metal In at 2.68 Å", "from_the_defect_Å": 1.56, "in_the_perfect_film": "O at 1.82, 1.85, 1.87 and 1.88 Å; nearest metal In at 3.04 Å", "moved_from_there_Å": 0.62, "s_electrons_gained_in_r²SCAN": 0.11, "in_the_perfect_film_in_r²SCAN": {"C_Q_MHz": -19.0, "η": 0.23}, "C_Q_MHz": {"r²SCAN": -19.9, "LAK": -21.5, "HSE06": -20.8}, "η": {"r²SCAN": 0.32, "LAK": 0.3, "HSE06": 0.3}}, {"nucleus": "¹¹⁵In of atom 8", "is": "a metal with a share of the trapped electrons", "neighbours": "O at 2.04, 2.21, 2.39 and 2.39 Å; H at 1.89 Å; nearest metal Ga at 2.68 Å", "from_the_defect_Å": 1.74, "in_the_perfect_film": "O at 2.00, 2.09, 2.15, 2.17 and 2.20 Å; nearest metal Ga at 2.82 Å", "moved_from_there_Å": 0.4, "s_electrons_gained_in_r²SCAN": 0.07, "in_the_perfect_film_in_r²SCAN": {"C_Q_MHz": -150, "η": 0.36}, "C_Q_MHz": {"r²SCAN": -225, "LAK": 229, "HSE06": 236}, "η": {"r²SCAN": 0.98, "LAK": 0.9, "HSE06": 0.94}}], "other_atoms_within_4_Å": {"columns": "the atom (and its neighbours), its distance from the defect in Å, C_Q in MHz in the perfect film in r²SCAN, the same here in r²SCAN, LAK and HSE06, and η here in r²SCAN", "rows": ["O 142 (In2Ga) 2.09 5.25 5.41 4.95 5.72 0.09", "In 30 (5 O, was 6 O) 2.29 166 -210 -210 -224 0.27", "O 131 (In2Ga) 2.31 6.03 5.20 4.97 5.38 0.49", "O 76 (In3Zn) 2.34 3.04 3.83 3.51 4.07 0.90", "Ga 55 (4 O) 2.44 -22.6 -19.0 -19.0 -19.7 0.23", "O 166 (In2Ga) 2.52 4.85 5.36 4.95 5.64 0.20", "O 132 (In2GaZn) 2.60 -2.56 -3.40 -3.34 -3.49 0.60", "Zn 60 (5 O) 2.77 -16.6 19.3 19.8 19.6 0.80", "O 78 (In3Ga) 2.78 3.21 2.87 2.66 2.99 0.55", "O 83 (In3) 2.86 5.33 5.75 5.36 6.02 0.40", "O 163 (In3Ga) 3.24 1.68 -2.08 -1.95 -2.14 0.87", "O 101 (InGaZn) 3.29 5.44 4.90 4.54 5.08 0.17", "O 165 (In3Zn) 3.38 -2.08 -2.23 -2.10 -2.34 0.88", "In 16 (5 O) 3.66 179 229 227 241 0.32", "In 2 (6 O) 3.80 141 124 123 130 0.27", "In 7 (5 O) 3.97 -340 213 209 225 0.63", "O 140 (In2Ga2) 3.98 2.48 2.72 2.58 2.82 0.53", "Zn 61 (5 O) 3.98 -24.6 -23.9 -24.2 -25.0 0.65", "O 121 (In2Ga) 3.99 5.67 5.87 5.45 6.12 0.17"]}, "run_times": ["r²SCAN ground state, with core levels and field gradients, in VASP, 2 runs (174 atoms): 652 to 734 s each on 16 vCPUs (AMD EPYC).", "LAK ground state, with core levels and field gradients, in VASP (174 atoms): 654 s on 16 vCPUs (AMD EPYC).", "HSE06 ground state, with core levels and field gradients, in VASP (174 atoms): 3,111 s on 16 vCPUs (Intel Xeon)."]}